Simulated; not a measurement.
{"formula": "CaAg2Ga3", "space_group": "P6/mmm", "property": "electric field gradients and quadrupole couplings", "method": {"name": "r²SCAN", "program": "dft", "known_error": "In our tests on 74 crystals, 83 quadrupole couplings of various elements lay typically 10% from the measured ones, and within 25% four times in five, though small ones can be far off."}, "notes": ["The gradients are for atoms at rest. Vzz is the tensor's principal value of largest size. A coupling is the size of eQVzz/h, for the isotope's tabulated quadrupole moment Q (Stone, IAEA, INDC(NDS)-0833, 2021)."], "caution": "Some of these results are doubtful; see the notes after them.", "structure": {"cell": {"a": 5.471, "c": 4.43}, "sites": [["Ca", "1a", 0, 0, 0], ["Ag", "2c", "1/3", "2/3", 0], ["Ga", "3g", 0.5, 0, 0.5]], "relaxed_in": "r²SCAN", "starting_structure": "a calculated one from the Alexandria database"}, "values": {"sites": {"Ca": {"Vzz_1e21_V_per_m2": 1.7, "asymmetry": 0.0, "isotope": "43Ca", "quadrupole_coupling_size_MHz": 1.68, "highest_NQR_line_MHz": 0.36}, "Ag": {"Vzz_1e21_V_per_m2": -3.52, "asymmetry": 0.0}, "Ga": {"Vzz_1e21_V_per_m2": -3.26, "asymmetry": 0.42, "Vzz_axis": "along c", "isotope": "69Ga", "quadrupole_coupling_size_MHz": 13.5, "highest_NQR_line_MHz": 6.94}}}, "ground_state": {"method": "r²SCAN", "program": "dft", "energy_above_hull_meV_per_atom": 63, "magnetic_order": "none"}, "notes_on_the_results": {"notes": ["At Ga, a coarser mesh of k-points changes the gradient by 5%.", "By Löwdin's projections, Ga's p orbital along the axis of Vzz holds 0.98 electrons, and the two across it 0.76 each on average. These counts move charge from anions to cations, so they compare only between sites with like neighbours, and to about 0.03 electron. In our tests such counts followed large changes of a gradient, but not always those of about 10%.", "At Ca and Ag, a coarser mesh of k-points may change the gradient by up to a quarter, or by 0.04 × 10²¹ V/m² where it is small."]}, "run_times": {"this_property": ["r²SCAN single point with electric field gradients (6 atoms, 4,275 k-points): 9 s on 16 vCPUs (AMD EPYC).", "r²SCAN single point with electric field gradients (6 atoms, 2,016 k-points): 19 s on 4 vCPUs (AMD EPYC).", "r²SCAN single point (6 atoms, 891 k-points): 13 s on 4 vCPUs (AMD EPYC).", "Together these used 4.5 vCPU-minutes."]}}